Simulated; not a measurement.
{"what": "Modifying a surface, as before an etch: OH replaced by Cl, on GaN(10-10), with one OH on each top Ga and one H on each top N", "coverage": "2 exchanges in the cell, which is 2.0 per nm², or 1/3 for each (1×1) cell of the unreconstructed face", "series": "The coverage changes, through 1, 2, 4 and 6 in the cell.", "method": "Plane-wave PAW DFT in our DFT code, with a smooth cutoff centred on 570 eV, a Γ-centred 2×2 mesh, a dipole correction, and Gaussian smearing of 0.02 eV, extrapolated to zero. Slabs and gases were relaxed in r²SCAN+rVV10. RPBE, rev-vdW-DF2 and HSE06 are single points on the r²SCAN+rVV10 structures and lattice, and of those only rev-vdW-DF2 has dispersion. The cell keeps the untreated lattice, so a modified layer can be strained. Energies have no zero-point, thermal or spin–orbit terms, and none is a barrier. Each slab's energy had a search for lower electronic states, spin-polarised ones included (a lighter one in HSE06). Each gas is the lowest of a few shapes, in each functional's own lowest spin, which needn't be the measured ground state.", "starting_surface": "Ga₄₈H₂₄N₄₈O₁₂, over 98.6 Å². The slab was cut from the bulk crystal, with 4 bilayers and the same ending on its back. That and the lowest 2 bilayers are held. The best arrangements from annealing with the learned potential PET-MAD-S were at most 0.01 eV lower in DFT.", "search": "Basin hopping with short anneals, on the learned potentials PET-MAD-XS and PET-MAD-S (1.6), which have no spin, tried 6,450 structures, with the added atoms on the surface, in its bonds and beneath it. The lowest structures with other added elements were also tried here, first on a learned potential. The surface's own atoms could move, but none was added or lost beyond the exchange, which fixes only the net composition. A structure didn't count if a molecule had come off (but for a hydride that hydrogen bonds hold), if two like added atoms had bonded, if one lay among the held atoms, or if it stood over 6 Å above the starting top. DFT calculated 8 of them and relaxed 7, with PET-MAD-S choosing the optimiser's steps. The lowest in this cell needn't be the real surface's form, nor one that it can reach.", "known_errors": "This surface's values haven't been checked against measurements. On elemental metals, r²SCAN+rVV10 overbound 14 measured adatoms by a mean 12% of their bonds (0.41 eV), and RPBE erred by 5%. Against nine measured enthalpies of reactions among main-group gases, the bare electronic energies were off by a mean 2% (0.16 eV) in r²SCAN+rVV10, 8% in RPBE, 5% in rev-vdW-DF2 and 2% in HSE06. Against four of tungsten's fluorides, which also lack spin–orbit coupling, r²SCAN+rVV10 overbound by a mean 7% (0.9 eV). Removal energies haven't been checked against measurements, and aren't etch rates. They can jump by several eV between coverages, with how well the hole heals. Of about 1,600 whose remaining atoms another calculation also reached, a fifth were over 10% lower with the rest in its lowest known form. RPBE's removal energies can be far below the others'. In one test each on Si, TiN and HfO₂, relaxing the slabs in RPBE at its own volume raised them by 1, 5 and 19% (up to 0.65 eV), which closed under a fifth of that difference. A second search, twice as hard and from another seed, ended over 0.05 eV a cell above or below the first in 3 of 78 plain overlayers, and in 33 of 76 rebuilt layers. Those 33 differed by a median 3% of the mean reaction energy (0.04 eV), and four by over 10%. On the same structures and one k-point, VASP differed from our DFT code by a mean 0.7% in both 173 reaction energies (0.01 eV) and 100 removal energies (0.03 eV).", "lowest_structure_in_r²SCAN+rVV10": "The added atoms lie on the surface, and break none of its back bonds.", "reaction_energies_eV (negative is downhill)": [{"reaction": "OH(surface) + HCl(g) → Cl(surface) + H₂O(g)", "mean_from_the_starting_surface": {"r²SCAN+rVV10": -0.55, "RPBE": -0.44, "rev-vdW-DF2": -0.52, "HSE06": -0.53}, "methods_on_its_sign": "they agree", "mean_from_1_to_2_in_the_cell": {"r²SCAN+rVV10": -0.53, "RPBE": -0.43, "rev-vdW-DF2": -0.5, "HSE06": -0.51}}, {"reaction": "OH(surface) + 1/2 Cl₂(g) → Cl(surface) + 1/2 O₂(g) + 1/2 H₂(g)", "mean_from_the_starting_surface": {"r²SCAN+rVV10": 0.97, "RPBE": 1.02, "rev-vdW-DF2": 1.05, "HSE06": 1.11}, "methods_on_its_sign": "they agree"}], "the_modified_layer": {"about": "All in r²SCAN+rVV10, as means over each group. For the surface's own atoms, two numbers are the values before and after the modification. Bonds are judged by distance. A back bond joins two of the starting surface's atoms, other than H and terminal groups, and counts as broken once it's 25% longer or another atom has gone into it. ICOHP (more negative for a stronger covalent bond, and not a bond energy) and the bond order ICOBI come from our DFT code's own, still provisional projection, and compare only between bonds of the same elements. Bader's charges are left out where their basins are in doubt. Löwdin's depend on the projection, and show only trends.", "added_atoms": [{"atoms": "2 Cl, bonded to 1 Ga", "height_over_those_Å": 2.08, "Bader_charge_e": -0.63, "Löwdin_charge_e": -0.28, "Cl–Ga": {"length_Å": 2.181, "ICOHP_eV": -6.75, "ICOBI": 0.84}}], "lowest_and_highest_added_atom_over_the_starting_top_Å": [-0.08, -0.08], "mean_distance_to_the_nearest_like_added_atom_Å": {"Cl": 3.51}, "the_surface's_atoms": [{"atoms": "2 Ga, bonded to 1 Cl of the added atoms", "rise_Å": 0.0, "Bader_charge_e": [1.75, 1.67], "change_of_Löwdin_charge_e": -0.14, "back_bonds_an_atom": {"before": 3.0, "kept": 3.0}, "kept_back_bonds": {"to": "N", "length_Å": [1.946, 1.941], "ICOHP_eV": [-5.52, -5.55], "ICOBI": [0.641, 0.658]}}], "broken_back_bonds_in_the_cell": 0}, "levels_eV": {"about": "The edges are the highest filled and lowest empty levels on the mesh, from the vacuum over the top face. The whole slab's are often states of its untreated back, so the upper half's take only levels with a third or more of their weight above about the starting slab's middle, and can jump by 1 eV or more as a level crosses that share. They are a thin slab's, which may be surface states, and aren't the bulk's ionisation energy or electron affinity.", "edges": {"r²SCAN+rVV10": {"before": {"whole_slab": [-6.52, -3.6], "upper_half": [-6.52, -3.6]}, "after": {"whole_slab": [-7.03, -4.1], "upper_half": [-7.03, -4.1]}}, "HSE06": {"before": {"whole_slab": [-7.1, -3.27], "upper_half": [-7.1, -3.27]}, "after": {"whole_slab": [-7.62, -3.77], "upper_half": [-7.62, -3.77]}}}, "rise_of_the_vacuum_level_over_the_held_atoms'_potential": {"r²SCAN+rVV10": 0.52, "RPBE": 0.51, "rev-vdW-DF2": 0.49, "HSE06": 0.52}}, "other_structures": {"others_that_r²SCAN+rVV10_relaxed_to_within_0.01_to_0.2_eV_a_cell": 4, "some_with_other_sites_or_bonds (which needn't be the next lowest)": [{"r²SCAN+rVV10_energy_above_this_one_eV_a_cell": 1.47, "added_atoms": "2 Cl bonded to 1 Ga. Broken bonds of the surface's own: 2. New ones: 2."}]}, "structure": {"about": "Relaxed in r²SCAN+rVV10, in Cartesian Å, and without its 90 deepest atoms.", "cell": [[10.845, 0.0, 0.0], [-4.937, 9.095, 0.0], [0.0, 0.0, 33.0]], "added": ["Cl 3.03 3.87 15.44", "Cl 6.13 5.51 15.43"], "others": ["H 0.78 2.66 15.63", "H 9.14 1.20 15.48", "H 1.52 8.84 15.46", "H -0.99 7.41 15.35", "O -1.77 6.93 15.02", "O 8.41 0.77 15.01", "O 0.20 2.20 15.01", "O 0.79 8.39 15.01", "H 4.35 1.97 14.26", "H 7.15 3.50 14.26", "H 1.51 0.50 14.25", "H -0.94 5.09 14.23", "H 4.63 8.10 14.23", "H 1.84 6.59 14.23", "Ga -2.26 7.55 13.39", "Ga 0.16 2.99 13.37", "Ga 5.76 6.06 13.37", "Ga 2.94 4.53 13.35", "Ga 8.24 1.47 13.35", "Ga 0.52 9.06 13.34", "N 1.72 0.16 13.31", "N -0.74 4.72 13.30", "N 4.52 1.68 13.30", "N 7.31 3.19 13.29", "N 4.83 7.76 13.28", "N 2.04 6.24 13.28", "N 4.65 4.74 12.45", "N -3.39 6.26 12.44", "Ga 5.58 3.04 12.43", "Ga 2.79 1.52 12.43", "Ga -2.47 4.56 12.43", "N 1.86 3.22 12.43", "Ga 0.00 0.02 12.42", "Ga 0.31 6.08 12.41", "Ga 3.11 7.60 12.41", "N -0.93 1.71 12.40", "N 7.13 0.20 12.39", "N -0.60 7.78 12.39"]}, "run_times": ["r²SCAN+rVV10 relaxation of the starting surface in our DFT code, with other functionals' single points (132 atoms): 1,837 s on 16 vCPUs (Intel Xeon).", "r²SCAN+rVV10 relaxations of a gas in our DFT code, with other functionals' single points, 5 runs (2 to 3 atoms): 29 to 800 s each on 8 vCPUs (AMD EPYC).", "relaxations with the treatment undone, on the learned potential PET-MAD-S (1.6): 682 s on 16 vCPUs (Intel Xeon).", "HSE06 single points in our DFT code, from r²SCAN+rVV10's states, 2 runs (130 to 132 atoms): 40 s each on one H100.", "basin hopping on the learned potentials PET-MAD-XS and PET-MAD-S (1.6), 2 runs (130 atoms): 1,778 to 1,873 s each on 16 vCPUs (Intel Xeon).", "r²SCAN+rVV10 relaxations of a coverage's candidates in our DFT code, with other functionals' single points (130 atoms): 1,211 s on 16 vCPUs (AMD EPYC).", "relaxations with a learned potential, and not DFT, 2 runs (130 atoms): 1 s each on one shared H100.", "a look for atoms to remove, on the learned potential PET-MAD-S (1.6): 2 s on 16 vCPUs (Intel Xeon)."]}